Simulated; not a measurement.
{"formula": "BaPtSn3", "space_group": "I4mm", "property": "electric field gradients and quadrupole couplings", "method": {"name": "r²SCAN", "program": "dft", "known_error": "In our tests on 74 crystals, 83 quadrupole couplings of various elements lay typically 10% from the measured ones, and within 25% four times in five, though small ones can be far off."}, "notes": ["The gradients are for atoms at rest. Vzz is the tensor's principal value of largest size. A coupling is the size of eQVzz/h, for the isotope's tabulated quadrupole moment Q (Stone, IAEA, INDC(NDS)-0833, 2021). A site's number counts its element's sites in the structure's order.", "Spin–orbit coupling is left out, which can move the gradients at and beside Pt and Sn. In our tests it moved some heavy elements' by next to nothing, and Bi's in Bi₂Se₃ by over half."], "caution": "Some of these results are doubtful; see the notes after them.", "values": {"sites": {"Ba": {"Vzz_1e21_V_per_m2": 2.13, "asymmetry": 0.0, "Vzz_axis": "along c (towards a neighbouring Pt)", "isotope": "137Ba", "quadrupole_coupling_size_MHz": 12.2, "highest_NQR_line_MHz": 6.08}, "Pt": {"Vzz_1e21_V_per_m2": null}, "Sn1": {"Vzz_1e21_V_per_m2": -9.95, "asymmetry": 0.0}, "Sn2": {"Vzz_1e21_V_per_m2": 18.5, "asymmetry": 0.05}}}, "structure": {"cell": {"a": 4.929, "c": 11.177}, "sites": [["Ba", "2a", 0, 0, 0], ["Pt", "2a", 0, 0, 0.3472], ["Sn", "2a", 0, 0, 0.584], ["Sn", "4b", 0, 0.5, 0.2484]], "relaxed_in": "r²SCAN", "starting_structure": "a calculated one from the Materials Project"}, "ground_state": {"method": "r²SCAN", "program": "dft", "energy_above_hull_meV_per_atom": 0, "magnetic_order": "none"}, "notes_on_the_results": {"notes": ["In 10²¹ V/m², Vzz comes out as −4.83 (asymmetry 0.00) at Pt. That isn't given as a value, since it's what is left of large parts that cancel, on which our codes have disagreed.", "At Sn1 and Sn2, a coarser mesh of k-points may change the gradient by up to a quarter, or by 0.04 × 10²¹ V/m² where it is small."]}, "run_times": {"this_property": ["r²SCAN single point with electric field gradients (5 atoms, 3,200 k-points): 10 s on 16 vCPUs (AMD EPYC).", "r²SCAN single point with electric field gradients (5 atoms, 1,600 k-points): 37 s on 4 vCPUs (Intel Xeon).", "Together these used 5.1 vCPU-minutes."]}}